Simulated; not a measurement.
{"formula": "Y2Au3Al4Si", "space_group": "P-4m2", "property": "plasma frequency and Fermi velocity", "method": {"name": "r²SCAN", "program": "The DFT code and BoltzTraP2 26.3.1", "known_error": "In our tests on 28 metals, its plasma frequencies missed the measured ones by 13% in the median and were mostly too high, most of all in the magnets Fe and FeSn, at 1.7 and 2.6 times the measured."}, "notes": ["BoltzTraP2 interpolated the bands from 693 irreducible k-points. The sums over the Fermi surface are at 300 K, without spin–orbit coupling. The plasma frequency is Drude's, unscreened. All electrons are taken to have one mean free path λ, which isn't calculated. Correlations that make electrons heavier are left out."], "structure": {"cell": {"a": 4.235, "c": 10.655}, "sites": [["Y", "2g", 0, 0.5, 0.2451], ["Au", "1a", 0, 0, 0], ["Au", "2g", 0, 0.5, 0.6367], ["Al", "1c", 0.5, 0.5, 0.5], ["Al", "1d", 0, 0, 0.5], ["Al", "2g", 0, 0.5, 0.8648], ["Si", "1b", 0.5, 0.5, 0]], "relaxed_in": "r²SCAN", "starting_structure": "a calculated one from the Alexandria database"}, "values": {"plasma_frequency_eV": 4.75, "rms_fermi_velocity_1e5_m_per_s": 6.92, "resistivity_times_mean_free_path_1e-16_ohm_m2": 16.0, "lowest_plasma_frequency_eV": 3.32, "highest_plasma_frequency_eV": 5.32, "resistivity_times_mean_free_path_along_best_axis_1e-16_ohm_m2": 13.2, "resistivity_times_mean_free_path_along_worst_axis_1e-16_ohm_m2": 28.0}, "ground_state": {"method": "r²SCAN", "program": "dft", "energy_above_hull_meV_per_atom": 56, "magnetic_order": "none"}, "notes_on_the_results": {"notes": ["The plasma frequency is 5.32 eV in the ab plane and 3.32 along c, with a root mean square of 4.75. On their own k-mesh, these sums have 0.34 states per eV and atom at the Fermi level.", "The resistivity times λ is 13.2 × 10⁻¹⁶ Ω m² in the ab plane and 28.0 along c, with a harmonic mean of 16.0."]}, "run_times": {"this_property": ["r²SCAN single point with band energies (10 atoms, 256 k-points, bands at 50 k-points): 20 s on 4 vCPUs (AMD EPYC).", "r²SCAN single point with band energies, 6 runs (10 atoms, 256 k-points): from 7 s (bands at 115 k-points) to 22 s (bands at 693 k-points) on 16 vCPUs (AMD EPYC), summing to 88 s.", "BoltzTraP2, band interpolation and Boltzmann transport, 4 runs (10 atoms): from 5 s (4 bands, 50 irreducible k-points) to 9 s (5 bands, 693 irreducible k-points) on 4 vCPUs (AMD EPYC), summing to 25 s.", "Together these used 26 vCPU-minutes."]}}